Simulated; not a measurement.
{"formula": "KGdGe2O6", "space_group": "C2/c", "property": "relaxed structure and formation energy", "method": {"name": "r²SCAN", "program": "dft", "known_error": "On oxides and halides in our tests, it missed measured formation enthalpies by 0.07 eV per atom and volumes by 1% on average. Its competing phases and elements may have used any of our builds. Put on one zero, their energies agreed within 0.13 meV per atom in nine of ten, but about one magnetic run in fifty ended in another state."}, "notes": ["A learned potential took the relaxation's first steps, and DFT finished it. No distortion of lower symmetry was looked for, except any that an order of spins or orbitals brings, so the crystal may be unstable against one.", "The hull is built from a list of measured and predicted phases of these elements, in the same method. Most of those were relaxed by a learned potential and then loosely by DFT, which in a few left the potential's cell as it was.", "A label such as O1 counts that element's sites, in the structure's order.", "Our list of phases has no other structure of this formula, so none was compared.", "The gap in r²SCAN is typically 20 to 30% too narrow, by our tests.", "r²SCAN can choose the wrong magnetic order, or give one to a crystal that really has none."], "structure": {"cell": {"a": 10.643, "b": 10.02, "c": 5.675, "beta": 103.46}, "sites": [["K", "4e", 0, 0.1777, 0.25], ["Gd", "4e", 0, 0.6123, 0.25], ["Ge", "8f", 0.2171, 0.0855, 0.7794], ["O", "8f", 0.1148, 0.4271, 0.142], ["O", "8f", 0.1541, 0.0166, 0.0188], ["O", "8f", 0.1486, 0.2401, 0.7117]], "relaxed_in": "r²SCAN", "before_relaxation": {"source": "a calculated one from the Open Quantum Materials Database", "space_group": "C2/c", "cell": {"a": 10.574, "b": 9.865, "c": 5.663, "beta": 103.7}, "sites": [["K", "4e", 0, 0.1801, 0.25], ["Gd", "4e", 0, 0.6112, 0.25], ["Ge", "8f", 0.2166, 0.0868, 0.7744], ["O", "8f", 0.1133, 0.4256, 0.1425], ["O", "8f", 0.1504, 0.0205, 0.0159], ["O", "8f", 0.1506, 0.2456, 0.7015]]}}, "values": {"formation_energy_eV_per_atom": -2.404, "energy_above_hull_meV_per_atom": 4, "cohesive_energy_eV_per_atom": 5.37, "band_gap_eV": 4.2, "gap_is_direct": true, "least_direct_gap_eV": 4.2, "density_g_per_cm3": 4.94, "volume_Å3_per_atom": 14.71, "magnetic_order": "antiferromagnetic", "kind_of_order_is_decided_in_this_method": true, "net_moment_μB_per_formula_unit": 0.0, "dimensions_of_bonding": 3, "is_polar": false, "nearest_neighbours_Å": {"Ge–O": 1.72, "Gd–O": 2.21, "K–O": 2.76}, "neighbours": {"K": "8 O at 2.76 to 2.91 Å", "Gd": "6 O (2 at 2.21, 2 at 2.31 and 2 at 2.38 Å) [GdO₆ octahedron, angles 78 to 104°]", "Ge": "4 O (1 at 1.72, 1 at 1.74 and 2 at 1.79 Å) [GeO₄ tetrahedron, angles 106 to 119°]", "O1": "1 Ge at 1.74 Å, 2 Gd at 2.31 and 2.38 Å and 1 K at 2.91 Å", "O2": "2 Ge at 1.79 Å (135° apart) and 2 K at 2.76 and 2.83 Å", "O3": "1 Ge at 1.72 Å, 1 Gd at 2.21 Å and 1 K at 2.80 Å"}, "shortest_distances_of_other_pairs_Å": {"Ge–Ge": 3.31, "K–Ge": 3.46, "K–Gd": 3.53, "Gd–Ge": 3.54, "Gd–Gd": 3.62}, "lowest_mixture_of_other_formulas": [{"formula": "Gd2Ge2O7", "space_group": "P4_12_12", "share_of_atoms": 0.44, "formation_energy_eV_per_atom": -2.782, "structure_is_from": "OQMD"}, {"formula": "K2Ge4O9", "space_group": "P-3c1", "share_of_atoms": 0.3, "formation_energy_eV_per_atom": -1.929}, {"formula": "K3GdGe2O7", "space_group": "P6_3/mcm", "share_of_atoms": 0.26, "formation_energy_eV_per_atom": -2.327, "structure_is_by_analogy": true}], "energy_above_that_mixture_meV_per_atom": 4}, "notes_on_the_results": {"notes": ["Through its 6 O, Gd shares edges with 2 Gd, and corners with 6 Ge. Through its 4 O, Ge shares corners with 3 Gd and 2 Ge (Ge–O–Ge 135°). That count leaves out K.", "The formation energy is relative to bcc K, ferromagnetic hcp Gd, diamond Ge and O₂ molecules.", "The Gd₂Ge₂O₇ in the mixture lies 8 meV per atom below a measured form, which is in space group P1 (COD 1528084).", "The relaxed crystal is itself among the listed phases, one from OQMD.", "The band gap is direct, at Γ."]}, "run_times": {"relaxation_and_ground_state": ["The learned potential PET-OMat, first guess at the structure, which DFT may not use (20 atoms): 16 s on 4 vCPUs (Intel Xeon).", "r²SCAN single point, 6 runs (20 atoms, spin-polarised): from 21 s to 31 s (both of those: 24 k-points, light settings) on 4 vCPUs (Intel Xeon), summing to 2.6 min.", "r²SCAN single point, 10 runs (spin-polarised): from 10 s (40 atoms, 12 k-points, light settings) to 43 s (20 atoms, 144 k-points) on 16 vCPUs (Intel Xeon), summing to 3.4 min.", "r²SCAN relaxation (20 atoms, 36 k-points, spin-polarised, 6 steps): 18 s on 16 vCPUs (Intel Xeon).", "r²SCAN single point with band energies, 2 runs (20 atoms, 144 k-points, spin-polarised): 40 s (bands at 11 k-points) and 75 s (bands at 90 k-points) on 16 vCPUs (Intel Xeon).", "Together these used 1.7 vCPU-hours."]}}